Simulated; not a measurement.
{"formula": "Ba2SeF2", "space_group": "Fddd", "property": "effective masses", "method": {"name": "r²SCAN+rVV10 without spin–orbit coupling or phonons, as the bare bands' conductivity masses, averaged over each edge's carriers at 300 K", "program": "The DFT code and BoltzTraP2 26.3.1", "known_error": "In our tests against HSE06 with spin–orbit coupling, r²SCAN's mean masses were 8% off for the electrons of 12 semiconductors and 13% off for the holes of nine, which were mostly too light."}, "notes": ["A carrier's mass is the harmonic mean over directions.", "The distance to the next band is the least at one k-point, among the states within 0.1 eV of the edge.", "Coordinates of k are in the reciprocal axes of the conventional cell.", "The remaining notes are on the crystal's structure and ground state.", "The gap in r²SCAN+rVV10 is typically 20 to 30% too narrow, by our tests."], "structure": {"origin_choice": 2, "cell": {"a": 8.483, "b": 11.006, "c": 11.098}, "sites": [["Ba", "16g", 0.125, 0.125, 0.4138], ["Se", "8a", 0.125, 0.125, 0.125], ["F", "16f", 0.125, 0.5006, 0.125]], "relaxed_in": "r²SCAN+rVV10", "starting_structure": "a calculated one from the Alexandria database"}, "values": {"electron_mass_mₑ": 0.83, "electron_masses_by_direction_mₑ": {"along b": 0.61, "along a": 0.78, "along c": 1.4}, "electron_density_of_states_mass_mₑ": 0.87, "effective_density_of_conduction_states_at_300_K_per_cm3": 2e+19, "conduction_bottom_at": "Γ", "distance_to_the_next_conduction_band_eV": 0.45, "hole_mass_mₑ": 1.2, "hole_masses_by_direction_mₑ": {"along b": 0.66, "along a": 1.3, "along c": 5.3}, "hole_density_of_states_mass_mₑ": 2.7, "effective_density_of_valence_states_at_300_K_per_cm3": 1.1e+20, "valence_top_at": "near k = (0, 0, 0.81)", "distance_to_the_next_valence_band_eV": 0.0}, "ground_state": {"method": "r²SCAN+rVV10", "program": "dft", "energy_above_hull_meV_per_atom": 78, "magnetic_order": "none"}, "run_times": {"this_property": ["r²SCAN+rVV10 single point with band energies, 2 runs (10 atoms, 32 k-points): 7 s (bands at 1 k-point) and 16 s (bands at 46 k-points) on 4 vCPUs (AMD EPYC).", "r²SCAN+rVV10 single point with band energies, 5 runs (10 atoms, 32 k-points): from 6 s (bands at 152 k-points) to 17 s (bands at 320 k-points) on 16 vCPUs (AMD EPYC), summing to 60 s.", "BoltzTraP2, band interpolation and Boltzmann transport (10 atoms, 5 bands, 671 irreducible k-points): 20 s on 4 vCPUs (AMD EPYC).", "Together these used 19 vCPU-minutes."]}}